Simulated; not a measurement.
{"formula": "MnMoO3(SeO3)·H2O", "space_group": "P-1", "property": "refractive index and optical absorption", "method": {"name": "r²SCAN+U by independent particles, moved to HSE06's gap, without excitons, local fields, phonons or spin–orbit coupling", "program": "dft", "known_error": "We have no test on magnets, and in our tests on 54 other crystals with direct gaps over 1.2 eV, it missed the refractive index measured below the gap by 3% on average."}, "notes": ["In a magnet one shift for all transitions is crude, and those within an ion's own shell, which colour many such crystals, are missing.", "The onsets share the error of HSE06's gap. In our tests on 44 magnetic insulators of 3d metals, HSE06 missed the measured gap, mostly an edge of absorption, by 0.7 eV on average, and was usually too wide.", "Coordinates of k are in the reciprocal axes of the conventional cell.", "The remaining notes are on the crystal's structure and ground state.", "In our tests on oxides of divalent Mn or Ni, the gap in r²SCAN with a U was mostly too narrow, by up to 1.8 eV.", "r²SCAN+U can choose the wrong magnetic order, or give one to a crystal that really has none."], "structure": {"cell": {"a": 5.012, "b": 6.766, "c": 9.058, "alpha": 91.84, "beta": 96.97, "gamma": 110.09}, "sites": [["Mn", "1a", 0, 0, 0], ["Mn", "1h", 0.5, 0.5, 0.5], ["Mo", "2i", 0.2049, 0.9072, 0.6034], ["H", "2i", 0.398, 0.3775, 0.1343], ["H", "2i", 0.4563, 0.7262, 0.9838], ["Se", "2i", 0.1474, 0.6909, 0.2444], ["O", "2i", 0.1462, 0.9682, 0.7804], ["O", "2i", 0.1574, 0.1873, 0.5086], ["O", "2i", 0.223, 0.7866, 0.0816], ["O", "2i", 0.2637, 0.668, 0.6084], ["O", "2i", 0.3386, 0.5322, 0.276], ["O", "2i", 0.3662, 0.2705, 0.0527], ["O", "2i", 0.3723, 0.9116, 0.3756]], "relaxed_in": "r²SCAN+U (U = 1.7 eV on Mn and 2.7 eV on Mo)", "starting_structure": "a calculated one from the Materials Project"}, "values": {"refractive_index_at_long_wavelengths": 2.02, "electronic_permittivity": 4.1, "refractive_index_at_589_nm": 2.11, "refractive_index_at_589_nm_by_polarisation": {"at 51° from a": 1.97, "at 42° from a": 2.13, "at 41° from b": 2.21}, "birefringence_at_long_wavelengths": 0.213, "birefringence_at_589_nm": 0.235, "abbe_number": 15, "onset_of_direct_absorption_at_1_per_μm_eV": 3.08, "onset_above_band_gap_eV": 0.42, "onset_of_direct_absorption_at_10_per_μm_eV": 3.81, "direct_absorption_at_589_nm_per_μm": 0, "efficiency_of_an_ideal_solar_cell_0.5_μm_thick_by_direct_absorption_percent": 4.0}, "ground_state": {"method": "r²SCAN+U", "program": "dft", "energy_above_hull_meV_per_atom": 0, "magnetic_order": "ferrimagnetic"}, "notes_on_the_results": {"notes": ["Every transition is moved up by 0.90 eV, which makes the least direct gap 2.75 eV, as in HSE06. The band gap in HSE06 is 2.65 eV, and without a phonon or the flip of a spin nothing is absorbed between the two.", "The transition across r²SCAN+U's least direct gap, at the zone-boundary point k = (0, 0, 0.5), is forbidden or nearly so: its Kane energy 2|p|²/m is under 0.01 eV. The first transition at that point whose mean Kane energy is 1 eV or more lies 2.02 eV higher.", "Direct absorption that is under 1 per μm, but can still matter in a thick piece, begins at the least direct gap of 2.75 eV.", "Some polarisation reaches 1 per μm at 3.02 eV, and at 3.21 eV all of them do, a spread of 0.19 eV. The first polarisation lies at 32° from a and the last at 5° from c, 60° apart.", "Up to 10 eV, the mean ε₂, smoothed, has peaks of 3.8 at 6.3 eV and 3.7 at 8.0 eV.", "Sunlight (AM1.5G) offers 4.5 mA/cm² above the band gap of 2.65 eV, of which a film 500 nm thick on a mirror, with no reflection at its front, absorbs 1.9 by direct transitions. With only the radiative loss of a perfect absorber with that gap, a film's efficiency would be 4.0%.", "The remaining notes are on the crystal's structure and ground state.", "Its opposed Mn moments are equal, as in an antiferromagnet, and it counts as ferrimagnetic only because no symmetry relates their sites."]}, "run_times": {"this_property": ["HSE06 single point with band energies (24 atoms, 24 k-points, bands at 4 k-points, spin-polarised): 66 s on 16 vCPUs (AMD EPYC).", "r²SCAN+U single point with independent-particle optics, 2 runs (24 atoms, 160 k-points, spin-polarised): 77 s (1 k-point for the optics, 53 empty bands) and 14 min (85 empty bands) on 16 vCPUs (AMD EPYC).", "Together these used 4.3 vCPU-hours."]}}